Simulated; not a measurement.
{"formula": "ScInS2", "space_group": "P6_3/mmc", "property": "band gap", "method": {"name": "HSE06, without phonons or spin–orbit coupling, but for the values that name the coupling", "program": "dft"}, "structure": {"cell": {"a": 3.738, "c": 14.89}, "sites": [["Sc", "2a", 0, 0, 0], ["In", "2c", "1/3", "2/3", 0.25], ["S", "4f", "1/3", "2/3", 0.5967]], "relaxed_in": "r²SCAN", "starting_structure": "a calculated one, made by putting other elements into a structure from the Materials Project or the Crystallography Open Database and relaxing it with the learned potential PET-OMat"}, "values": {"band_gap_eV": 0.92, "gap_type": "indirect", "valence_top_at": "Γ", "conduction_bottom_at": "K", "least_direct_gap_eV": 2.22, "least_direct_gap_at": "M", "band_gap_with_spin_orbit_eV": 0.9}, "ground_state": {"method": "r²SCAN", "program": "dft", "energy_above_hull_meV_per_atom": 42, "band_gap_eV": 0.67, "magnetic_order": "none"}, "notes_on_the_results": {"notes": ["The gap with spin–orbit coupling is HSE06's, less the 0.02 eV that the coupling takes from the gap in r²SCAN on this structure."], "on_the_method": {"known_error": "In our tests on 27 semiconductors to which it gave under 1 eV, HSE06 missed the measured gap by 0.2 eV on average."}}, "run_times": {"this_property": ["HSE06 single point with band energies (8 atoms, 98 k-points, bands at 6 k-points): 17 s on 16 vCPUs (Intel Xeon Platinum 8488C).", "r²SCAN+SOC single point with band energies (8 atoms, 98 k-points, with a search for the band edges over many further k-points): 6 s on 16 vCPUs (AMD EPYC).", "Together these used 6.1 vCPU-minutes.", "Of these, the runs added for a study of the band edges with spin–orbit coupling (methods run: r²SCAN+SOC) used 96 vCPU-seconds.", "A calculation may also rest on runs that weren't added for it."]}}